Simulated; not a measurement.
{"formula": "Ni14RhAu", "space_group": "Amm2", "property": "Mössbauer parameters", "of": {"nucleus": "197Au"}, "method": {"name": "r²SCAN", "program": "dft", "known_error": "Those of linear gold(I) were 11 to 38% too small, and those of square-planar gold(III) up to 1.9 mm/s off, most of all where the measured one is near zero. These runs use the DFT code's usual PAW data, as the ground state did."}, "notes": ["The hyperfine field rests on the calculated magnetic order, leaves out its orbital and dipolar parts, which can be as large, and isn't given as a value. It has hardly been tested at this nucleus, and may be several times off.", "Spin–orbit coupling is left out, which can move the gradients at and beside Au. In our tests it moved some heavy elements' by next to nothing, and Bi's in Bi₂Se₃ by over half.", "The gradients are those of the magnetic state, whose order, uneven filling of the orbitals or slight distortion can give a site a gradient or an asymmetry that the structure's symmetry forbids.", "The line was fitted to shifts from −1.47 to +2.45 mm/s, so one outside that range may be further off.", "The remaining notes are on the crystal's structure and ground state.", "r²SCAN can give a metal moments that are too large, or that the real one lacks, and can choose the wrong order."], "values": {"sites": {"Au": {"isomer_shift_mm_per_s": null, "quadrupole_splitting_mm_per_s": -0.96, "Vzz_1e21_V_per_m2": -8.81, "asymmetry": 0.43, "Vzz_axis": "along b (towards a neighbouring Rh)", "contact_hyperfine_field_T": null}}}, "structure": {"cell": {"a": 8.201, "b": 5.105, "c": 8.67}, "sites": [["Ni", "2a", 0, 0, 0], ["Ni", "2a", 0, 0, 0.5007], ["Ni", "4c", 0.2411, 0, 0.1652], ["Ni", "4c", 0.2459, 0, 0.6674], ["Ni", "4d", 0, 0.2486, 0.7495], ["Ni", "4e", 0.5, 0.2491, 0.5869], ["Ni", "8f", 0.2395, 0.2469, 0.9203], ["Rh", "2b", 0.5, 0, 0.8383], ["Au", "2b", 0.5, 0, 0.3373]], "relaxed_in": "r²SCAN", "starting_structure": "a calculated one from the Alexandria database"}, "ground_state": {"method": "r²SCAN", "program": "dft", "energy_above_hull_meV_per_atom": 75, "magnetic_order": "ferromagnetic"}, "notes_on_the_results": {"notes": ["The parameters are for atoms at rest. Velocities are for the γ ray of 77.3 keV. The splitting has the sign of eQVzz, for the ground level's tabulated quadrupole moment Q of +547 mb (Stone, IAEA, INDC(NDS)-0833, 2021).", "At Au the isomer shift comes out as +4.12 mm/s.", "At Au the calculation gives a contact hyperfine field of −47.7 T, counted as positive along the crystal's net spin moment.", "By Löwdin's projections in the DFT code, Au's d orbitals hold 9.59 electrons, and dxy + dx²−y² − (dxz + dyz)/2 − dz² is +0.03, with z along the axis of Vzz. These counts move charge from anions to cations, so they compare only between sites with like neighbours, and to about 0.03 electron. A positive imbalance makes Vzz more positive, but uneven p orbitals, which aren't counted, often outweigh it.", "The isomer shift is against a source in Pt, from the density at the nucleus by a straight line that is fitted to the measured shifts of 12 sites. It misses those by nearly a fifth of their range, so the shift isn't given as a value."]}, "run_times": {"this_property": ["r²SCAN single point with electric field gradients (16 atoms, 1,024 k-points, spin-polarised): 4.8 min on 16 vCPUs (Intel Xeon).", "r²SCAN single point with electric field gradients on a coarser k-mesh as a check (16 atoms, 500 k-points, spin-polarised): 2.0 min on 16 vCPUs (Intel Xeon).", "r²SCAN single point (16 atoms, 1,200 k-points, spin-polarised): 9.4 min on 16 vCPUs (Intel Xeon).", "Together these used 4.3 vCPU-hours."]}}